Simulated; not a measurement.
{"material": "amorphous SiO₂/largely crystalline HfO₂ with an oxide layer of 50% B and 50% Ca", "family": "dipole layers between amorphous silica and largely crystalline hafnia", "design": {"dopant": "Ca", "codopant": "B", "share": 50}, "added_cations_1e14_per_cm2": {"B": 3.63, "Ca": 3.63}, "method": "Learned potentials made this structure. NEP89 quenched the two films, and PET-MAD relaxed them, and then, with every mass set to 25 u, melted the middle of the stack at 5000 K, held it at 3200 K for 4.5 ps, cooled it to 1400 K in 9 ps and then to 100 K, and relaxed it. r²SCAN at 500 eV (PAW, Γ point, dipole correction) then relaxed it for up to 12 steps, towards 0.12 eV/Å. Atoms tagged 0 stayed where the potentials put them, and those tagged 2 moved as one body. The undoped stacks' and crystalline oxides' values were calculated beforehand in the DFT code, with the same PAW files. A threshold shift is the vacuum step of a blank, which is the same stack with a layer of HfO₂, less this stack's.", "check_against_measurements": "This method missed its check: for six elements, differences between mean shifts were 0.32 V off, where 0.25 was allowed and predicting no change gives 0.44. That supports a large change's direction, and not its size. The other quantities are unchecked. No measured shift was compared for B. No measured shift was compared for Ca.", "limits": "There is no silicon channel, gate metal or fixed charge, and the layer was put at the interface by hand. The potentials have no explicit long-range electrostatics. PET-MAD's energies favour large dipoles more than r²SCAN's do, so it probably exaggerates differences between layers. The slab's free faces can set its gap. The melt's height is fixed by an assumed volume for each oxide, which the added thickness mostly repeats.", "note": "This is one small glass. Its step scatters from glass to glass by 0.6 to 1.2 V, depending on the layer, so only the mean of many is a prediction. A state's shares are as the DFT code divides it among the atoms, and another division would give other shares.", "zero_of_the_shifts": "The blank only adds HfO₂ to HfO₂, which should shift nothing, yet its vacuum step lies 0.26 ± 0.05 V from that of the stack with no layer, for an unknown cause. So the zero of these shifts is unsure by about that much, and those from the blank were mostly more negative than the measured ones.", "threshold_shift_of_all_cells_V": {"mean": -0.657, "standard_error": 0.076, "cells": 128, "mean_from_the_stack_with_no_layer": -0.392}, "r2SCAN": {"vacuum_step_hafnia_less_silica_eV": -0.933, "slab_gap_eV": 4.172, "highest_filled_state_shares": {"O": 0.93, "Si": 0.01, "Hf": 0.01, "B": 0.02, "Ca": 0.04}, "lowest_empty_state_shares": {"O": 0.39, "Si": 0.0, "Hf": 0.61, "B": 0.0, "Ca": 0.0}, "threshold_shift_V": -0.333, "largest_force_left_eV_per_angstrom": 0.115, "dopants": {"B": {"effective_coordination_number": 3.16, "oxygen_bond_angstrom": 1.384, "share_of_its_oxygens_on_Si": 0.45, "share_of_its_oxygens_on_Hf": 0.27}, "Ca": {"effective_coordination_number": 5.6, "oxygen_bond_angstrom": 2.363, "share_of_its_oxygens_on_Si": 0.43, "share_of_its_oxygens_on_Hf": 0.52}}, "Si_O_Si_bridges": 45, "oxygens_on_one_Si": 8, "O_O_bonds": 0}, "structure_from_the_learned_potentials": {"cell_angstrom": [10.5, 10.5, 28.0], "elements": "O O Si O O O O O O Si Si O Si Si Si O O O Si O O O Si O O O Si Si O O Si O O O Si O Si O O Si O O O O O Si O Si O Si Si O O Si Si Si O O O O O Si O O O O Si Si O O O O Hf O O Hf Hf O O Hf O O O Hf O O O O O O O O O Hf O O O Hf Hf O O Hf O Hf O O Hf O Hf O Hf O O O Hf O Hf Hf O O O O O Hf Hf O Hf Hf Hf Hf O O O O O O Hf O O O O Hf O O O O O B O O O B O Ca O Ca Ca Ca B O B O", "tags": "011110111000001011111011111000010110111000100010011000110110111011010101211221211111222112112222112221111222212121111222221121121111112211222222111111111111111111", "positions_angstrom": [[4.499, 5.243, 7.976], [1.724, 2.874, 9.976], [5.714, 3.321, 13.399], [8.988, 6.562, 15.957], [1.818, 8.466, 10.606], [5.368, 9.921, 7.805], [5.638, 2.951, 14.978], [9.822, 0.906, 10.978], [8.354, 5.466, 11.189], [0.792, 3.009, 8.626], [7.914, 2.068, 6.352], [8.447, 5.785, 8.485], [2.76, 0.124, 5.611], [0.438, 2.083, 5.841], [8.601, 6.517, 9.95], [2.792, 8.955, 5.198], [3.264, 6.274, 13.433], [10.116, 7.074, 10.225], [2.278, 7.561, 13.78], [7.492, 7.736, 10.166], [9.939, 9.045, 11.902], [0.823, 3.657, 5.457], [3.348, 9.026, 10.984], [6.023, 0.924, 9.87], [4.702, 8.087, 10.767], [7.777, 2.536, 10.895], [1.322, 3.133, 11.612], [3.788, 9.513, 7.999], [1.086, 4.467, 7.907], [6.609, 2.054, 5.347], [2.963, 7.455, 6.029], [5.926, 5.859, 9.927], [4.731, 3.863, 5.721], [5.831, 1.937, 12.471], [4.66, 4.91, 9.589], [4.02, 1.155, 5.193], [3.34, 5.142, 12.295], [0.994, 7.119, 12.683], [3.962, 10.398, 11.769], [8.201, 5.135, 7.028], [9.337, 1.757, 5.598], [6.716, 5.608, 6.459], [10.232, 3.261, 11.794], [8.079, 3.522, 7.056], [2.84, 0.066, 7.231], [6.01, 0.874, 8.221], [4.798, 3.382, 9.889], [5.057, 2.26, 5.879], [9.622, 5.495, 6.258], [9.352, 2.435, 10.7], [6.773, 1.332, 11.289], [3.342, 8.028, 7.506], [1.396, 0.926, 5.151], [5.08, 5.308, 6.446], [0.481, 7.906, 11.353], [7.562, 5.703, 12.596], [7.493, 1.018, 7.542], [2.126, 1.842, 12.192], [4.366, 4.023, 12.858], [1.676, 6.366, 6.046], [3.562, 5.511, 10.727], [6.048, 7.213, 10.792], [9.791, 2.962, 9.251], [4.261, 6.503, 5.648], [3.44, 9.886, 9.519], [6.98, 4.293, 13.136], [0.707, 5.04, 6.395], [9.227, 10.444, 12.171], [0.707, 1.94, 7.423], [1.857, 4.451, 12.315], [5.08, 1.998, 7.492], [9.406, 0.517, 13.684], [9.124, 4.508, 21.31], [3.623, 2.253, 17.107], [7.18, 9.699, 17.258], [3.873, 1.921, 22.415], [7.373, 1.922, 22.417], [0.57, 10.211, 16.692], [5.622, 5.87, 22.79], [2.106, 8.72, 16.701], [5.87, 1.862, 18.204], [5.496, 10.032, 19.223], [5.707, 8.369, 15.628], [10.211, 1.412, 15.342], [0.369, 8.645, 21.034], [9.125, 3.066, 22.839], [3.872, 8.644, 21.031], [3.854, 4.729, 17.136], [5.58, 4.632, 19.189], [3.877, 5.922, 20.832], [0.403, 4.743, 17.212], [9.588, 3.306, 15.312], [7.367, 8.643, 21.032], [9.117, 9.757, 21.317], [7.371, 5.924, 20.832], [9.118, 0.622, 22.79], [2.153, 5.007, 19.148], [0.145, 6.115, 18.724], [5.62, 9.76, 21.32], [7.377, 3.394, 21.024], [2.122, 3.063, 22.833], [0.408, 0.745, 18.69], [8.47, 1.362, 16.597], [5.401, 3.345, 16.942], [8.418, 8.518, 14.749], [0.373, 5.924, 20.83], [5.625, 4.51, 21.308], [5.621, 0.625, 22.796], [0.369, 7.167, 22.42], [7.302, 4.279, 17.22], [3.871, 7.168, 22.42], [3.811, 10.047, 17.107], [9.117, 8.312, 22.844], [2.12, 2.147, 19.148], [9.175, 3.362, 17.334], [2.107, 10.085, 19.12], [7.397, 5.738, 18.719], [0.371, 1.921, 22.414], [2.12, 5.868, 22.786], [3.875, 3.392, 21.022], [2.121, 0.622, 22.787], [0.369, 0.673, 20.83], [7.577, 0.051, 11.92], [7.576, 0.701, 18.559], [7.367, 7.168, 22.421], [8.867, 7.078, 18.688], [2.108, 3.484, 17.689], [2.12, 9.755, 21.315], [5.377, 8.783, 17.592], [4.038, 5.968, 18.721], [3.52, 7.625, 17.792], [9.135, 4.615, 19.16], [0.854, 7.681, 17.837], [9.259, 9.995, 19.114], [3.878, 0.673, 20.833], [2.12, 8.311, 22.843], [3.795, 0.854, 18.659], [0.553, 2.208, 17.175], [7.368, 0.674, 20.833], [0.373, 3.393, 21.02], [5.618, 8.315, 22.849], [2.124, 4.507, 21.308], [9.121, 5.87, 22.788], [5.623, 3.068, 22.835], [2.95, 0.418, 13.929], [5.887, 7.061, 18.495], [6.348, 6.766, 12.342], [2.17, 1.44, 13.553], [2.92, 8.775, 12.77], [8.595, 6.327, 13.671], [4.941, 9.648, 13.843], [3.725, 10.027, 13.128], [3.423, 8.254, 15.036], [3.719, 1.612, 10.376], [1.277, 7.524, 15.115], [7.108, 10.202, 14.86], [0.018, 5.388, 14.782], [9.253, 8.6, 17.05], [8.586, 7.198, 14.827], [1.372, 2.078, 14.421], [4.698, 8.717, 14.816], [9.134, 2.027, 18.9]]}, "structure_after_r2SCAN": {"cell_angstrom": [10.5, 10.5, 28.0], "elements": "O O Si O O O O O O Si Si O Si Si Si O O O Si O O O Si O O O Si Si O O Si O O O Si O Si O O Si O O O O O Si O Si O Si Si O O Si Si Si O O O O O Si O O O O Si Si O O O O Hf O O Hf Hf O O Hf O O O Hf O O O O O O O O O Hf O O O Hf Hf O O Hf O Hf O O Hf O Hf O Hf O O O Hf O Hf Hf O O O O O Hf Hf O Hf Hf Hf Hf O O O O O O Hf O O O O Hf O O O O O B O O O B O Ca O Ca Ca Ca B O B O", "tags": "011110111000001011111011111000010110111000100010011000110110111011010101211221211111222112112222112221111222212121111222221121121111112211222222111111111111111111", "positions_angstrom": [[4.499, 5.243, 7.976], [1.738, 2.811, 9.957], [5.75, 3.166, 13.321], [9.047, 6.303, 15.826], [1.917, 8.284, 10.502], [5.368, 9.921, 7.805], [5.71, 2.779, 14.877], [9.86, 0.795, 10.78], [8.376, 5.314, 11.11], [0.792, 3.009, 8.626], [7.914, 2.068, 6.352], [8.447, 5.785, 8.485], [2.76, 0.124, 5.611], [0.438, 2.083, 5.841], [8.646, 6.434, 9.949], [2.792, 8.955, 5.198], [3.333, 6.16, 13.339], [10.19, 6.898, 10.163], [2.332, 7.437, 13.684], [7.554, 7.656, 10.206], [10.027, 8.914, 11.704], [0.823, 3.657, 5.457], [3.395, 8.93, 10.935], [6.033, 0.856, 9.852], [4.755, 8.001, 10.717], [7.815, 2.42, 10.876], [1.358, 2.997, 11.597], [3.788, 9.513, 7.999], [1.086, 4.467, 7.907], [6.609, 2.054, 5.347], [2.963, 7.455, 6.029], [5.954, 5.781, 9.913], [4.731, 3.863, 5.721], [5.876, 1.774, 12.428], [4.688, 4.843, 9.561], [4.02, 1.155, 5.193], [3.375, 5.002, 12.24], [1.06, 6.988, 12.586], [4.044, 10.296, 11.71], [8.201, 5.135, 7.028], [9.337, 1.757, 5.598], [6.716, 5.608, 6.459], [10.27, 3.077, 11.808], [8.079, 3.522, 7.056], [2.84, 0.066, 7.231], [6.01, 0.874, 8.221], [4.854, 3.314, 9.841], [5.057, 2.26, 5.879], [9.622, 5.495, 6.258], [9.382, 2.346, 10.652], [6.822, 1.204, 11.247], [3.342, 8.028, 7.506], [1.396, 0.926, 5.151], [5.08, 5.308, 6.446], [0.575, 7.75, 11.241], [7.595, 5.542, 12.518], [7.493, 1.018, 7.542], [2.193, 1.708, 12.138], [4.395, 3.864, 12.781], [1.676, 6.366, 6.046], [3.565, 5.396, 10.68], [6.096, 7.126, 10.785], [9.796, 2.999, 9.25], [4.261, 6.503, 5.648], [3.432, 9.854, 9.512], [7.005, 4.139, 13.041], [0.707, 5.04, 6.395], [9.314, 10.303, 11.965], [0.707, 1.94, 7.423], [1.889, 4.312, 12.315], [5.08, 1.998, 7.492], [9.554, 0.336, 13.473], [9.25, 4.169, 21.035], [3.769, 1.997, 16.917], [7.3, 9.414, 17.001], [3.998, 1.582, 22.14], [7.498, 1.583, 22.142], [0.671, 9.992, 16.481], [5.747, 5.532, 22.515], [2.229, 8.529, 16.603], [5.996, 1.573, 18.021], [5.634, 9.715, 18.968], [5.827, 8.035, 15.375], [10.314, 1.172, 15.148], [0.494, 8.306, 20.759], [9.251, 2.727, 22.564], [3.998, 8.305, 20.756], [3.94, 4.485, 16.87], [5.684, 4.31, 18.884], [4.002, 5.583, 20.557], [0.532, 4.495, 16.93], [9.66, 3.056, 15.095], [7.492, 8.304, 20.757], [9.243, 9.418, 21.042], [7.496, 5.585, 20.557], [9.244, 0.283, 22.514], [2.268, 4.692, 18.889], [0.28, 5.822, 18.471], [5.746, 9.422, 21.045], [7.503, 3.055, 20.748], [2.247, 2.725, 22.558], [0.516, 0.482, 18.447], [8.585, 1.077, 16.36], [5.52, 3.13, 16.84], [8.611, 8.303, 14.598], [0.499, 5.586, 20.555], [5.751, 4.171, 21.033], [5.747, 0.286, 22.521], [0.495, 6.828, 22.145], [7.431, 4.027, 16.976], [3.997, 6.829, 22.145], [3.999, 9.799, 16.857], [9.242, 7.973, 22.569], [2.229, 1.841, 18.891], [9.268, 3.097, 17.103], [2.232, 9.763, 18.8], [7.544, 5.486, 18.454], [0.497, 1.582, 22.139], [2.246, 5.53, 22.511], [4.001, 3.054, 20.747], [2.246, 0.283, 22.512], [0.494, 0.334, 20.556], [7.653, -0.094, 11.804], [7.692, 0.401, 18.323], [7.493, 6.829, 22.146], [9.008, 6.799, 18.5], [2.218, 3.192, 17.426], [2.246, 9.417, 21.04], [5.516, 8.483, 17.346], [4.14, 5.687, 18.458], [3.647, 7.385, 17.62], [9.267, 4.321, 18.89], [0.98, 7.43, 17.684], [9.377, 9.699, 18.861], [4.004, 0.334, 20.558], [2.246, 7.972, 22.568], [3.946, 0.578, 18.41], [0.628, 1.967, 16.976], [7.494, 0.335, 20.558], [0.499, 3.055, 20.745], [5.744, 7.976, 22.574], [2.25, 4.169, 21.033], [9.247, 5.532, 22.513], [5.749, 2.729, 22.56], [3.115, 0.336, 13.883], [6.002, 6.75, 18.233], [6.391, 6.633, 12.323], [2.31, 1.337, 13.506], [2.93, 8.701, 12.693], [8.689, 6.119, 13.544], [5.033, 9.455, 13.714], [3.823, 9.921, 13.06], [3.504, 8.083, 14.907], [3.761, 1.549, 10.361], [1.334, 7.381, 15.009], [7.226, 9.932, 14.668], [0.112, 5.138, 14.618], [9.401, 8.342, 16.863], [8.7, 6.975, 14.695], [1.516, 1.975, 14.375], [4.793, 8.48, 14.645], [9.224, 1.739, 18.669]]}, "run_times": ["melt and quench of 2 cells with the learned potential PET-MAD, 64 runs (162 atoms): 2,116 to 6,489 s each on 4 vCPUs (AMD EPYC, Intel Xeon).", "r²SCAN relaxation, 128 runs (162 atoms): 113 to 1,052 s each on 16 vCPUs (AMD EPYC, Intel Xeon).", "HSE06 single point, 4 runs (162 atoms): 430 to 796 s each on 16 vCPUs (AMD EPYC, Intel Xeon)."]}